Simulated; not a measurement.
{"formula": "CsCd(SCN)3", "space_group": "P2_1/c", "property": "orbital make-up of the electronic states", "method": {"name": "r²SCAN, with Löwdin's projections of the states", "program": "our DFT code", "known_error": "In our tests on 61 crystals, our DFT code and VASP agreed within 0.05 eV on a centre and 1 point on a share nine times in ten, but another choice of orbitals often changes a share by 10 to 60% of itself, and typically moves a centre by 0.1 eV, or by 0.3 for an early metal's d and 0.7 for a metal's p."}, "notes": ["Our DFT code projects the states on free atoms' orbitals, made orthogonal by Löwdin's method, and our own script averages over energy, so counts and shares are approximate.", "A shell's centre is the mean energy of the middle 80% of its filled states, over all its element's atoms, and its marks are the means around their 10% and 90% points. Its count includes its share of the bonds, so a formally empty shell has one too.", "What a shell has below the lowest energy that is counted, as in the 2s bands of N, O and F, is left out, so its count can be short.", "In our tests against measurement (in arXiv:1505.05245 and arXiv:2007.11150), r²SCAN put the d states of Zn and Cd 1.6 to 3.2 eV too high.", "Energies are from the valence-band top, and states are counted down to −12 eV, or −17 for Cs 5p and Cd 4d. A shell may have gaps between its marks, so its centre is a mean and needn't be a level. Weight in a distant band can pull a mark far out, and the centre too.", "The shares of the highest filled and the lowest empty state are means over any states that are degenerate with them. Those within 0.3 eV can differ, since a flatter band nearby can outweigh that state.", "The empty d shell of Cs isn't projected on, so the other atoms' shares take in part of that weight.", "These states are calculated without spin–orbit coupling, which would split Cs 5p.", "The remaining notes are on the crystal's structure and ground state.", "The gap in r²SCAN is typically 20 to 30% too narrow, by our tests."], "caution": "Some of these results are doubtful; see the notes after them.", "values": {"filled_shells": {"Cs 5p": {"electrons_per_atom": 6.0, "centre_eV": -6.94, "lower_mark_eV": -7.1, "upper_mark_eV": -6.1}, "Cd 4d": {"electrons_per_atom": 10.0, "centre_eV": -7.15, "lower_mark_eV": -7.7, "upper_mark_eV": -5.5}, "C 2p": {"electrons_per_atom": 2.1, "centre_eV": -3.85, "lower_mark_eV": -5.3, "upper_mark_eV": -3.3}, "N 2p": {"electrons_per_atom": 3.8, "centre_eV": -3.21, "lower_mark_eV": -6.1, "upper_mark_eV": -0.4}, "S 3p": {"electrons_per_atom": 4.3, "centre_eV": -2.0, "lower_mark_eV": -6.0, "upper_mark_eV": -0.1}}, "shares_within_0.3_eV_of_the_valence_band_top_percent": {"S 3p": 71, "N 2p": 26, "Cd 4d": 1, "the rest": 2}, "shares_within_0.3_eV_of_the_conduction_band_bottom_percent": {"N 2p": 18, "C 2p": 16, "S 3p": 10, "the rest": 56}, "shares_of_the_highest_filled_state_percent": {"S 3p": 70, "N 2p": 25, "Cd 4d": 2, "the rest": 1}, "shares_of_the_lowest_empty_state_percent": {"C 2p": 18, "N 2p": 16, "S 3p": 8, "the rest": 58}}, "structure": {"cell": {"a": 10.97, "b": 7.188, "c": 16.677, "beta": 131.17}, "sites": [["Cs", "4e", 0.1765, 0.0223, 0.6916], ["Cd", "2a", 0, 0, 0], ["Cd", "2d", 0.5, 0, 0.5], ["C", "4e", 0.1479, 0.5398, 0.7487], ["C", "4e", 0.2471, 0.221, 0.0015], ["C", "4e", 0.3225, 0.7201, 0.0908], ["N", "4e", 0.1174, 0.0334, 0.1745], ["N", "4e", 0.15, 0.2466, 0.5092], ["N", "4e", 0.1943, 0.7142, 0.546], ["S", "4e", 0.1905, 0.644, 0.8514], ["S", "4e", 0.3796, 0.1656, 0.9903], ["S", "4e", 0.5, 0.1225, 0.3415]], "relaxed_in": "r²SCAN", "starting_structure": "a measured one from the Crystallography Open Database"}, "ground_state": {"method": "r²SCAN", "program": "our DFT code", "energy_above_hull_meV_per_atom": 199, "magnetic_order": "none"}, "notes_on_the_results": {"notes": ["The highest energy at which Cs 5p holds most of the states is −6.82 eV, and the next band begins 0.05 eV above that.", "The rest of the states lies in shells that aren't named, such as most elements' outer s, or in no orbital, as between the atoms. At the conduction-band bottom it is so large that the named shells are a poor description. Most metals' empty p shells aren't projected on, so their neighbours' counts and shares take in part of that weight."]}, "run_times": {"this_property": ["Our DFT code, r²SCAN single point with density of states (44 atoms, 36 k-points, 200-point k-mesh for the density of states): 2.7 min on 16 vCPUs (Intel Xeon)."]}}